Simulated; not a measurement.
{"formula": "C6H4Ag2N2O5", "space_group": "P2_1/c", "property": "spin–orbit splittings at the band edges", "method": {"name": "r²SCAN with spin–orbit coupling", "program": "dft", "known_error": "In our tests on 11 semiconductors with no atom heavier than tellurium, r²SCAN's split-off energies were typically 5% under the measured ones (in Carrier and Wei, arXiv:cond-mat/0403409), while its gaps are usually too narrow, and its spin splittings have had only one test against measurement (Sakano et al., arXiv:1205.3005)."}, "notes": ["The bands, and so the gap, were made self-consistent with spin–orbit coupling, with no atom moved.", "The crystal has an inversion, which with time reversal keeps every level twofold, so no band's spins are split.", "Coordinates of k are in the reciprocal axes of the conventional cell.", "The remaining notes are on the crystal's structure and ground state.", "r²SCAN+rVV10 puts Cu's and Ag's filled d levels too high, so such a compound's gap is typically 0.6 to 1.1 eV too narrow, and can close."], "caution": "The crystal's structure or ground state is in some doubt; see the notes after the results.", "structure": {"cell": {"a": 7.328, "b": 15.986, "c": 7.134, "beta": 113.2}, "sites": [["Ag", "4e", 0.0212, 0.1107, 0.4673], ["Ag", "4e", 0.2587, 0.604, 0.8402], ["C", "4e", 0.0412, 0.1891, 0.9873], ["C", "4e", 0.2276, 0.2194, 0.1588], ["C", "4e", 0.352, 0.0697, 0.2712], ["C", "4e", 0.3712, 0.1639, 0.285], ["C", "4e", 0.4225, 0.1697, 0.8276], ["C", "4e", 0.4347, 0.7247, 0.5473], ["O", "4e", 0.0121, 0.1112, 0.9759], ["O", "4e", 0.0681, 0.7423, 0.6337], ["O", "4e", 0.1827, 0.5153, 0.2465], ["O", "4e", 0.2732, 0.0374, 0.3819], ["O", "4e", 0.424, 0.0315, 0.1638], ["N", "4e", 0.255, 0.1981, 0.6834], ["N", "4e", 0.4616, 0.6927, 0.068], ["H", "4e", 0.1632, 0.5072, 0.372], ["H", "4e", 0.3259, 0.5241, 0.2868], ["H", "4e", 0.2993, 0.7031, 0.4263], ["H", "4e", 0.442, 0.1026, 0.8461]], "relaxed_in": "r²SCAN+rVV10", "starting_structure": "a measured one from the Crystallography Open Database"}, "values": {"r²SCAN_gap_without_the_coupling_eV": 1.65, "r²SCAN_gap_with_the_coupling_eV": 1.63, "valence_top_at": "zone-boundary point k = (0, 0, 0.5)", "conduction_bottom_at": "zone-boundary point k = (0.5, 0, 0)", "valence_spin_splitting_meV": 0, "valence_spin_splitting_coefficient_α_eV_Å": 0, "conduction_spin_splitting_meV": 0, "conduction_spin_splitting_coefficient_α_eV_Å": 0}, "ground_state": {"method": "r²SCAN+rVV10", "program": "dft", "energy_above_hull_meV_per_atom": 235, "magnetic_order": "none"}, "notes_on_the_results": {"notes": ["Without the coupling, neither edge is a threefold level that lies clear of the other bands, so no split-off energy is given.", "The remaining notes are on the crystal's structure and ground state.", "Its volume ends 7% smaller than in the measured structure from which it began."]}, "run_times": {"this_property": ["r²SCAN single point, 2 runs (76 atoms): 12 s (16 k-points) and 37 s (60 k-points) on 16 vCPUs (AMD EPYC).", "r²SCAN single point with band energies, 2 runs (76 atoms, 16 k-points): 25 s (bands at 27 k-points) and 32 s (bands at 49 k-points) on 16 vCPUs (AMD EPYC).", "r²SCAN+SOC single point with band energies (76 atoms, 16 k-points, with a search for the band edges over many further k-points): 54 s on 16 vCPUs (AMD EPYC).", "Together these used 43 vCPU-minutes."]}}